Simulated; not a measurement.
{"formula": "La2Pd4Zn3Al", "space_group": "P-4m2", "property": "electric field gradients and quadrupole couplings", "method": {"name": "r²SCAN", "program": "our DFT code", "known_error": "In our tests on 74 crystals, 83 quadrupole couplings of various elements lay typically 10% from the measured ones, and within 25% four times in five, though small ones can be far off."}, "notes": ["The gradients are for atoms at rest. Vzz is the tensor's principal value of largest size. A coupling is the size of eQVzz/h, for the isotope's tabulated quadrupole moment Q (Stone, IAEA, INDC(NDS)-0833, 2021). A site's number counts its element's sites in the structure's order."], "caution": "Some of these results are doubtful; see the notes after them.", "values": {"sites": {"La": {"Vzz_1e21_V_per_m2": -1.36, "asymmetry": 0.07, "isotope": "139La", "quadrupole_coupling_size_MHz": 6.76, "highest_NQR_line_MHz": 1.45}, "Pd1": {"Vzz_1e21_V_per_m2": 8.1, "asymmetry": 0.0, "isotope": "105Pd", "quadrupole_coupling_size_MHz": 129, "highest_NQR_line_MHz": 38.8}, "Pd2": {"Vzz_1e21_V_per_m2": 6.61, "asymmetry": 0.0, "isotope": "105Pd", "quadrupole_coupling_size_MHz": 106, "highest_NQR_line_MHz": 31.7}, "Pd3": {"Vzz_1e21_V_per_m2": -4.37, "asymmetry": 0.69, "isotope": "105Pd", "quadrupole_coupling_size_MHz": 69.8, "highest_NQR_line_MHz": 19.4}, "Zn1": {"Vzz_1e21_V_per_m2": 1.4, "asymmetry": 0.0, "isotope": "67Zn", "quadrupole_coupling_size_MHz": 4.13, "highest_NQR_line_MHz": 1.24}, "Zn2": {"Vzz_1e21_V_per_m2": -4.74, "asymmetry": 0.09, "isotope": "67Zn", "quadrupole_coupling_size_MHz": 14.0, "highest_NQR_line_MHz": 4.19}, "Al": {"Vzz_1e21_V_per_m2": -0.9, "asymmetry": 0.0, "Vzz_axis": "along c", "isotope": "27Al", "quadrupole_coupling_size_MHz": 3.2, "highest_NQR_line_MHz": 0.96}}}, "structure": {"cell": {"a": 4.301, "c": 10.472}, "sites": [["La", "2g", 0, 0.5, 0.2446], ["Pd", "1a", 0, 0, 0], ["Pd", "1b", 0.5, 0.5, 0], ["Pd", "2g", 0, 0.5, 0.6299], ["Zn", "1c", 0.5, 0.5, 0.5], ["Zn", "2g", 0, 0.5, 0.872], ["Al", "1d", 0, 0, 0.5]], "relaxed_in": "r²SCAN", "starting_structure": "a calculated one from the Alexandria database"}, "ground_state": {"method": "r²SCAN", "program": "our DFT code", "energy_above_hull_meV_per_atom": 37, "magnetic_order": "none"}, "notes_on_the_results": {"notes": ["By Löwdin's projections, Al's p orbital along the axis of Vzz holds 0.81 electrons, and the two across it 0.83 each on average. These counts move charge from anions to cations, so they compare only between sites with like neighbours, and to about 0.03 electron. In our tests an imbalance of under 0.2 electron followed the gradient poorly.", "The gradient at Pd1, Pd2 and Pd3 is what is left of large parts that cancel. In our repeats of gradients over 0.3 × 10²¹ V/m² that passed our other checks, our DFT code's and VASP's sizes differed by over a quarter at 3 of 36 sites of Pd and 12 of 55 of Pt.", "At La, Pd1, Pd2, Pd3, Zn1 and Zn2, a coarser mesh of k-points may change the gradient by up to a quarter, or by 0.04 × 10²¹ V/m² where it is small."]}, "run_times": {"this_property": ["Our DFT code, r²SCAN single point with electric field gradients (10 atoms, 2,000 k-points): 36 s on 16 vCPUs (AMD EPYC).", "Our DFT code, r²SCAN single point with electric field gradients (10 atoms, 968 k-points): 61 s on 4 vCPUs (AMD EPYC).", "Our DFT code, r²SCAN single point (10 atoms, 432 k-points): 51 s on 4 vCPUs (AMD EPYC).", "Together these used 17 vCPU-minutes."]}}